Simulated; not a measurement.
{"formula": "ScAuSi", "space_group": "Pnma", "property": "orbital make-up of the electronic states", "method": {"name": "r²SCAN, with Löwdin's projections of the states", "program": "our DFT code", "known_error": "In our tests on 61 crystals, our DFT code and VASP agreed within 0.05 eV on a centre and 1 point on a share nine times in ten, but another choice of orbitals often changes a share by 10 to 60% of itself, and typically moves a centre by 0.1 eV, or by 0.3 for an early metal's d and 0.7 for a metal's p."}, "notes": ["Our DFT code projects the states on free atoms' orbitals, made orthogonal by Löwdin's method, and our own script averages over energy, so counts and shares are approximate.", "A shell's centre is the mean energy of the middle 80% of its filled states, over all its element's atoms, and its marks are the means around their 10% and 90% points. Its count includes its share of the bonds, so a formally empty shell has one too.", "Energies are from the Fermi level, and states are counted down to −12 eV, or −17 for Sc 3d and Si 3p. A shell may have gaps between its marks, so its centre is a mean and needn't be a level. Weight in a distant band can pull a mark far out, and the centre too.", "Densities of states are of both spins, and are converged to about 5%, except beside narrow peaks and in dips. Those at the Fermi level are averaged over about 0.1 eV, so beside a steep edge they take in its tail.", "The rest of the states lies in shells that aren't named, such as most elements' outer s, or in no orbital, as between the atoms. Most metals' empty p shells aren't projected on, so their neighbours' counts and shares take in part of that weight.", "The d shell of Sc is wide enough to take in part of the neighbours' states, so its weight in the filled states and at the Fermi level can be too high.", "These states are calculated without spin–orbit coupling, which would split Au 5d."], "values": {"filled_shells": {"Sc 3d": {"electrons_per_atom": 1.9, "centre_eV": -2.38, "lower_mark_eV": -7.1, "upper_mark_eV": -0.5}, "Au 5d": {"electrons_per_atom": 9.5, "centre_eV": -5.91, "lower_mark_eV": -7.2, "upper_mark_eV": -4.0}, "Si 3p": {"electrons_per_atom": 3.4, "centre_eV": -3.57, "lower_mark_eV": -7.1, "upper_mark_eV": -0.9}}, "states_at_the_fermi_level_per_eV_per_atom": 0.18, "mean_states_per_eV_per_atom_in_ranges_from_the_fermi_level": {"−1.5 to 0 eV": 0.45, "−0.3 to 0 eV": 0.19, "0 to 0.3 eV": 0.22, "0 to 1.5 eV": 0.49}, "shares_at_the_fermi_level_percent": {"Sc 3d": 65, "Si 3p": 13, "Au 5d": 9, "the rest": 14}, "states_at_the_fermi_level_per_eV_per_atom_of_its_element": {"Sc 3d": 0.35, "Au 5d": 0.046, "Si 3p": 0.068}}, "structure": {"cell": {"a": 6.749, "b": 4.044, "c": 7.639}, "sites": [["Sc", "4c", 0.0222, 0.25, 0.1811], ["Au", "4c", 0.1566, 0.25, 0.5644], ["Si", "4c", 0.2549, 0.25, 0.8798]], "relaxed_in": "r²SCAN", "starting_structure": "a calculated one from the Open Quantum Materials Database"}, "ground_state": {"method": "r²SCAN", "program": "our DFT code", "energy_above_hull_meV_per_atom": 17, "magnetic_order": "none"}, "notes_on_the_results": {"notes": ["Within 1.5 eV of the Fermi level the density of states, per eV and atom and averaged over about 0.1 eV, is highest (0.69) at +0.50 eV. Within 1.5 eV of the Fermi level it is lowest (0.15) at −0.10 eV.", "The remaining notes are on the crystal's structure and ground state.", "The crystal lies 17 meV per atom above another structure of this formula, a measured one (COD 1510292) in space group P-6m2."]}, "run_times": {"this_property": ["Our DFT code, r²SCAN single point with density of states (12 atoms, 270 k-points, 1,440-point k-mesh for the density of states): 57 s on 16 vCPUs (Intel Xeon)."]}}